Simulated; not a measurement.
{"formula": "KNaO", "space_group": "P4/nmm", "property": "orbital make-up of the electronic states", "method": {"name": "r²SCAN, with Löwdin's projections of the states", "program": "our DFT code", "known_error": "In our tests on 61 crystals, our DFT code and VASP agreed within 0.05 eV on a centre and 1 point on a share nine times in ten, but another choice of orbitals often changes a share by 10 to 60% of itself, and typically moves a centre by 0.1 eV, or by 0.3 for an early metal's d and 0.7 for a metal's p."}, "notes": ["Our DFT code projects the states on free atoms' orbitals, made orthogonal by Löwdin's method, and our own script averages over energy, so counts and shares are approximate.", "A shell's centre is the mean energy of the middle 80% of its filled states, over all its element's atoms, and its marks are the means around their 10% and 90% points. Its count includes its share of the bonds, so a formally empty shell has one too.", "What a shell has below the lowest energy that is counted, as in the 2s bands of N, O and F, is left out, so its count can be short.", "Energies are from the valence-band top, and states are counted down to −12 eV, or −17 for K 3p. A shell may have gaps between its marks, so its centre is a mean and needn't be a level. Weight in a distant band can pull a mark far out, and the centre too.", "The shares of the highest filled and the lowest empty state are means over any states that are degenerate with them. Those within 0.3 eV can differ, since a flatter band nearby can outweigh that state.", "The remaining notes are on the crystal's structure and ground state.", "The gap in r²SCAN is typically 20 to 30% too narrow, by our tests."], "caution": "Some of these results are doubtful; see the notes after them.", "structure": {"origin_choice": 2, "cell": {"a": 3.966, "c": 6.175}, "sites": [["K", "2c", 0.25, 0.25, 0.365], ["Na", "2a", 0.75, 0.25, 0], ["O", "2c", 0.25, 0.25, 0.7937]], "relaxed_in": "r²SCAN", "starting_structure": "a calculated one from the Materials Project"}, "values": {"filled_shells": {"K 3p": {"electrons_per_atom": 6.0, "centre_eV": -13.52, "lower_mark_eV": -13.9, "upper_mark_eV": -13.3}, "O 2p": {"electrons_per_atom": 5.4, "centre_eV": -0.46, "lower_mark_eV": -1.0, "upper_mark_eV": -0.2}}, "shares_within_0.3_eV_of_the_valence_band_top_percent": {"O 2p": 95, "the rest": 5}, "shares_within_0.3_eV_of_the_conduction_band_bottom_percent": {"O 2p": 3, "the rest": 97}, "shares_of_the_highest_filled_state_percent": {"O 2p": 97, "the rest": 3}, "shares_of_the_lowest_empty_state_percent": {"the rest": 100}}, "ground_state": {"method": "r²SCAN", "program": "our DFT code", "energy_above_hull_meV_per_atom": 2, "magnetic_order": "none"}, "notes_on_the_results": {"notes": ["The highest energy at which K 3p holds most of the states is −13.16 eV, and the next band begins 11.90 eV above that.", "The rest of the states lies in shells that aren't named, such as most elements' outer s, or in no orbital, as between the atoms. At the conduction-band bottom it is so large that the named shells are a poor description. Most metals' empty p shells aren't projected on, so their neighbours' counts and shares take in part of that weight."]}, "run_times": {"this_property": ["Our DFT code, r²SCAN single point with density of states (6 atoms, 196 k-points, 1,764-point k-mesh for the density of states): 17 s on 4 vCPUs (AMD EPYC)."]}}